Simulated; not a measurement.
{"formula": "AmNi2GeP", "space_group": "I4mm", "property": "plasma frequency and Fermi velocity", "method": {"name": "r²SCAN", "program": "The DFT code and BoltzTraP2 26.3.1", "known_error": "In our tests on 28 metals, its plasma frequencies missed the measured ones by 13% in the median and were mostly too high, most of all in the magnets Fe and FeSn, at 1.7 and 2.6 times the measured."}, "notes": ["BoltzTraP2 interpolated the bands from 140 irreducible k-points. The sums over the Fermi surface are at 300 K, without spin–orbit coupling. The plasma frequency is Drude's, unscreened. All electrons are taken to have one mean free path λ, which isn't calculated. Correlations that make electrons heavier are left out.", "In reality an actinide's 5f bands are much changed by spin–orbit coupling and by correlation, which are left out, so these figures are only a rough guide wherever those bands reach the Fermi level.", "These are the figures of the magnetic order that is given, and can change much with that order.", "The remaining notes are on the crystal's structure and ground state.", "Nearly all the compounds of Am from which the hull is built are copies of like elements' compounds, so a missing competing phase is likelier than usual.", "A partly filled 5f shell has several states in r²SCAN, and a calculation can end in one that is up to 0.1 eV per atom above the lowest, with another gap and another ranking of the magnetic orders. In our tests, r²SCAN's volumes for metals with moments on americium ran from 4 to 15% too large. In our tests against measurement, r²SCAN bound trivalent americium too weakly, by about 0.8 eV for each Am atom, and tetravalent by 0.4. So it can make americium divalent where it really isn't.", "The ground state's moments on americium are the spins alone, without the orbital moments that spin–orbit coupling brings. In trivalent americium, the usual kind, the orbital moment cancels the spin, so americium may really have no moment.", "DFT can miss strong correlation in the 5f bands of americium, so the real states at the Fermi level may be quite different.", "r²SCAN can give a metal moments that are too large, or that the real one lacks, and can choose the wrong order."], "structure": {"cell": {"a": 3.992, "c": 9.725}, "sites": [["Am", "2a", 0, 0, 0], ["Ni", "4b", 0, 0.5, 0.2403], ["Ge", "2a", 0, 0, 0.37], ["P", "2a", 0, 0, 0.6301]], "relaxed_in": "r²SCAN", "starting_structure": "a calculated one, made by putting other elements into a structure from the Materials Project or the Crystallography Open Database, with its cell estimated from like compounds, by learned potentials and a fit to DFT's volumes"}, "values": {"plasma_frequency_eV": 3.26, "rms_fermi_velocity_1e5_m_per_s": 2.94, "resistivity_times_mean_free_path_1e-16_ohm_m2": 14.6, "lowest_plasma_frequency_eV": 2.5, "highest_plasma_frequency_eV": 3.58, "resistivity_times_mean_free_path_along_best_axis_1e-16_ohm_m2": 12.7, "resistivity_times_mean_free_path_along_worst_axis_1e-16_ohm_m2": 21.3}, "ground_state": {"method": "r²SCAN", "program": "dft", "energy_above_hull_meV_per_atom": 0, "magnetic_order": "antiferromagnetic"}, "notes_on_the_results": {"notes": ["The plasma frequency is 3.58 eV in the ab plane and 2.50 along c, with a root mean square of 3.26. On their own k-mesh, these sums have 0.73 states per eV and atom at the Fermi level.", "The resistivity times λ is 12.7 × 10⁻¹⁶ Ω m² in the ab plane and 21.3 along c, with a harmonic mean of 14.6."]}, "run_times": {"this_property": ["r²SCAN single point with band energies, 3 runs (10 atoms, 588 k-points, spin-polarised): from 24 s (bands at 60 k-points) to 45 s (bands at 320 k-points) on 16 vCPUs (AMD EPYC), summing to 98 s.", "BoltzTraP2, band interpolation and Boltzmann transport, 2 runs (10 atoms, 16 bands): 7 s (140 irreducible k-points) and 8 s (60 irreducible k-points) on 4 vCPUs (AMD EPYC).", "Together these used 27 vCPU-minutes."]}}